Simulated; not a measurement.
{"formula": "RbKHgO2", "space_group": "I4mm", "property": "spin–orbit splittings at the band edges", "method": {"name": "r²SCAN with spin–orbit coupling", "program": "dft", "known_error": "In our tests on 11 semiconductors with no atom heavier than tellurium, r²SCAN's split-off energies were typically 5% under the measured ones (in Carrier and Wei, arXiv:cond-mat/0403409), while its gaps are usually too narrow, and its spin splittings have had only one test against measurement (Sakano et al., arXiv:1205.3005)."}, "notes": ["The bands, and so the gap, were made self-consistent with spin–orbit coupling, with no atom moved.", "Coordinates of k are in the reciprocal axes of the conventional cell.", "The remaining notes are on the crystal's structure and ground state.", "The gap in r²SCAN is typically 20 to 30% too narrow, by our tests."], "structure": {"cell": {"a": 4.029, "c": 14.11}, "sites": [["Rb", "2a", 0, 0, 0], ["K", "2a", 0, 0, 0.3371], ["Hg", "2a", 0, 0, 0.6679], ["O", "2a", 0, 0, 0.5285], ["O", "2a", 0, 0, 0.8073]], "relaxed_in": "r²SCAN", "starting_structure": "a calculated one from the Open Quantum Materials Database"}, "values": {"r²SCAN_gap_without_the_coupling_eV": 2.54, "r²SCAN_gap_with_the_coupling_eV": 2.44, "valence_top_at": "Γ", "conduction_bottom_at": "near k = (0.47, 0, 0)", "valence_spin_splitting_meV": 0, "valence_spin_splitting_coefficient_α_eV_Å": "under 0.05", "conduction_spin_splitting_meV": 15}, "ground_state": {"method": "r²SCAN", "program": "dft", "energy_above_hull_meV_per_atom": 10, "magnetic_order": "none"}, "notes_on_the_results": {"notes": ["Without the coupling, neither edge is a threefold level that lies clear of the other bands, so no split-off energy is given.", "Spins at the valence edge: the band's two branches lie within 1 meV of each other. Near Γ they have no splitting that is linear in k, or one with a coefficient under 0.05 eV Å.", "Spins at the conduction edge: the band's two branches lie 15 meV apart. The edge is a valley away from the k-points at which time reversal makes them meet, so it has no linear coefficient. Of such points the band comes nearest to the edge at the zone-boundary point k = (0.5, 0, 0.5), 41 meV higher, near which its branches part by 2αk, with α of 0.05 eV Å along [1 0 3] and next to nothing across it."]}, "run_times": {"this_property": ["r²SCAN+SOC single point with band energies (5 atoms, 72 k-points, with a search for the band edges over many further k-points): 10 s on 16 vCPUs (Intel Xeon)."]}}